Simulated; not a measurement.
{"formula": "Mg2SnF6", "space_group": "P-31m", "property": "lattice thermal conductivity", "of": {"temperature_K": 300}, "method": {"name": "the phonons' Boltzmann equation with three-phonon, four-phonon and isotope scattering, and wave-like tunnelling between branches, on forces from r²SCAN", "program": "The DFT code, phono3py 4.13 and FourPhonon 1.3, with our own scripts for the force constants", "known_error": "In our test of r²SCAN near 300 K on 7 crystals with such strongly damped phonons, it was typically a factor of 1.4 from the measured value, and mostly too low."}, "notes": ["The crystal is taken as perfectly ordered, and any mixing of its elements on one kind of site, as in a solid solution, would usually lower the conductivity, and greatly if their masses differ widely.", "The conductivity is a mean over directions, for the perfect lattice as it is at 0 K, whether or not that survives to this temperature.", "The force constants were fitted to the forces in 100 randomly displaced supercells, with Born charges found by perturbation theory with r²SCAN.", "The strongest bonds set the cubic forces' share, which says little of a loosely held atom.", "The carriers' medians are weighted by the heat that each mode carries, and that of the free path needn't be the product of the other two. These medians follow whichever modes still carry the heat, so more scattering can raise them.", "Branches are counted from the lowest at each wavevector.", "The phonons' mesh has 1,331 wavevectors, and a listed mode's share of the heat is that of all its equivalent wavevectors together. The modes nearest Γ also stand for the longer waves that the mesh misses, so their shares, and those of the lowest frequencies, depend on the mesh.", "Tunnelling between branches is in the conductivity, and is left out of the shares of the heat and of the medians.", "Wavevectors q are in the reciprocal axes of the conventional cell.", "The values leave out spin–orbit coupling.", "The remaining notes are on the crystal's structure and ground state.", "The gap of a halide in r²SCAN is typically 25 to 35% too narrow, by our tests."], "caution": "Some of these results are doubtful; see the notes after them.", "values": {"conductivity_W_per_m_K": 2.3, "conductivity_by_axis_W_per_m_K": {"a": 2.5, "b": 2.5, "c": 1.9}, "isotopically_pure_conductivity_W_per_m_K": 2.3, "conductivity_in_100_nm_grains_W_per_m_K": 2.2, "conductivity_by_axis_within_one_100_nm_grain_W_per_m_K": {"a": 2.4, "b": 2.4, "c": 1.8}, "frequency_below_which_heat_is_carried_in_100_nm_grains_cm-1": {"50%": 87, "90%": 297}, "percent_of_heat_by_the_lowest_three_branches_in_100_nm_grains": 50, "lattice_thermal_diffusivity_mm2_per_s": 0.89, "isochoric_heat_capacity_MJ_per_m3_K": 2.62, "heat_carriers": {"median_free_path_nm": 2.2, "median_speed_km_per_s": 2.4, "median_lifetime_ps": 1.2, "percent_of_heat_capacity_that_carries_half_the_heat": 6.2}, "frequency_below_which_heat_is_carried_cm-1": {"50%": 75, "90%": 289}, "percent_of_heat_by_frequency_cm-1": {"0 to 50": 32, "50 to 100": 25, "100 to 150": 8, "150 to 200": 10, "200 to 250": 10, "250 to 300": 7, "300 to 350": 3, "350 to 400": 2, "over 400": 4}, "percent_of_heat_by_branch": {"1": 17, "2": 24, "3": 13, "4": 2, "5": 1, "6": 3, "7 to 27": 39}, "modes_that_carry_the_most_heat": [{"branch": 2, "at": "q = (1/11, 0, 1/11)", "equivalent_wavevectors": 12, "frequency_cm-1": 24, "speed_km_per_s": 3.3, "lifetime_ps": 12, "percent_of_heat": 3.6}, {"branch": 3, "at": "q = (1/11, 0, 0)", "equivalent_wavevectors": 6, "frequency_cm-1": 38, "speed_km_per_s": 5.5, "lifetime_ps": 7.0, "percent_of_heat": 3.4}, {"branch": 1, "at": "q = (1/11, 0, 1/11)", "equivalent_wavevectors": 12, "frequency_cm-1": 20, "speed_km_per_s": 2.4, "lifetime_ps": 16, "percent_of_heat": 2.5}, {"branch": 2, "at": "q = (1/11, 0, 0)", "equivalent_wavevectors": 6, "frequency_cm-1": 22, "speed_km_per_s": 3.2, "lifetime_ps": 13, "percent_of_heat": 2.3}, {"branch": 3, "at": "q = (1/11, 0, 1/11)", "equivalent_wavevectors": 12, "frequency_cm-1": 46, "speed_km_per_s": 4.8, "lifetime_ps": 3.0, "percent_of_heat": 1.9}, {"branch": 2, "at": "q = (1/11, 1/11, 0)", "equivalent_wavevectors": 6, "frequency_cm-1": 33, "speed_km_per_s": 3.0, "lifetime_ps": 13, "percent_of_heat": 1.3}, {"branch": 2, "at": "q = (2/11, 0, 1/11)", "equivalent_wavevectors": 12, "frequency_cm-1": 42, "speed_km_per_s": 3.1, "lifetime_ps": 5.4, "percent_of_heat": 1.1}, {"branch": 1, "at": "q = (1/11, 0, 0)", "equivalent_wavevectors": 6, "frequency_cm-1": 14, "speed_km_per_s": 1.9, "lifetime_ps": 18, "percent_of_heat": 1.0}], "heat_capacity_weighted_anharmonic_linewidth_percent_of_frequency": 5.6, "cubic_forces_at_classical_thermal_displacements_percent_of_harmonic": 21, "four_phonon_percent_of_heat_carrying_phonons_scattering": 15, "tunnelling_percent_of_conductivity": 26}, "structure": {"cell": {"a": 5.255, "c": 5.095}, "sites": [["Mg", "2c", "1/3", "2/3", 0], ["Sn", "1b", 0, 0, 0.5], ["F", "6k", 0.3669, 0, 0.2109]], "relaxed_in": "r²SCAN", "starting_structure": "a calculated one from the Alexandria database"}, "ground_state": {"method": "r²SCAN", "program": "dft", "energy_above_hull_meV_per_atom": 66, "magnetic_order": "none"}, "notes_on_the_results": {"notes": ["The conductivity would be 14% higher without four-phonon scattering, and unchanged in the relaxation-time approximation.", "Our own correction for the longest sound waves, which phono3py's mesh samples poorly, gives 5% of the conductivity.", "The grains' walls are taken to scatter every phonon. The conductivity in grains includes 0.62 W/(m K) of tunnelling, which was calculated again with the walls' scattering added to the modes' widths. The values by axis within one grain include tunnelling.", "Tunnelling isn't calculated again for the mean values without four-phonon scattering and with one isotope of each element, but is held at 0.62 W/(m K).", "By the fitted force constants, the lowest optical mode at Γ is 95 cm⁻¹, with 62% of its kinetic energy on F and 37% on Sn; and the lowest mode of the waves that double the cell, at L, is 24 cm⁻¹, moving the atoms mostly perpendicular to c, with 42% of its kinetic energy on Sn, 42% on F and 16% on Mg. Under 40 cm⁻¹ the fit can be off by tens of cm⁻¹, and can hide a weak instability. A mode can be low because its atoms are heavy, so these shares needn't show which atom is held most loosely.", "At 300 K its phonons are strongly damped. Heat then also shifts their frequencies, which is left out, and can change the value by a third or more.", "A separate calculation of its harmonic spectrum, by frozen waves, found no imaginary mode at its own wavevectors."]}, "run_times": {"this_property": ["Drawing of randomly displaced supercells: 2 s on 4 vCPUs (AMD EPYC).", "r²SCAN single point, 90 runs: from 8 s (27 atoms, 12 k-points) to 23 s (45 atoms, 9 k-points) on 4 vCPUs (AMD EPYC), summing to 22 min.", "r²SCAN single point, 14 runs (45 atoms, 12 k-points): 8 to 10 s each on 16 vCPUs (AMD EPYC), summing to 2.1 min.", "r²SCAN DFPT permittivity and Born charges with their ground state (9 atoms, 96 k-points, further k-points of its own for the field's response): 17 s on 4 vCPUs (AMD EPYC).", "phono3py and FourPhonon, phonon Boltzmann transport with three-phonon scattering and randomly sampled four-phonon processes, after a fit of force constants to given forces (9 atoms, 1,331 three-phonon q-points): 4.8 min on 16 vCPUs (AMD EPYC).", "Together these used 3.3 vCPU-hours."]}}